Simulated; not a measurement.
{"film": "amorphous In₂O₃ (in cells of 150 atoms)", "defect": "one H in an oxygen vacancy", "series": "Single H atoms in oxygen vacancies in amorphous In₂O₃ (in cells of 150 atoms), from site to site", "method": "Plane-wave PAW DFT in our DFT code, at the one k-point (¼, ¼, ¼) and at the film's own fixed lattice. r²SCAN found the structures, with the middle of a smooth cutoff at 330 eV in the searches and then at 540 eV. HSE06, DD-PBE0 and HISS are single points at those structures, at 510 eV. DD-PBE0 has 1/ε∞ = 0.238 of exact exchange, by the film's calculated ε∞, and HISS is a double range-separated hybrid. An even number of electrons was relaxed without spin, and then tested for a lower magnetic state in r²SCAN, but in the hybrids only at saddles with a narrow gap. \"HSE06, relaxed\" is no single point, but has each structure converged again in HSE06. At each charge DFT relaxed starting structures about the site, and for a full shell that stayed there a learned potential proposed more. The lowest form at the site was taken, which needn't be the lowest in the cell. Where hops were searched, it then settled, step by step, into any lower minimum that it reaches with its electrons kept, either over less than 0.2 eV or, if that minimum is no hop away, by a way no higher than its lowest hop. Values are for the settled form unless they say otherwise. Only forms with the H on metal were searched, and a hydroxyl beside trapped electrons may lie lower, as one did by 1.1 eV in r²SCAN in a cell of amorphous SnO₂. Further electrons count as the defect's if a metal within 4.2 Å of the H has a good share of them, so their trap may be a new bond beside it. Some starts at −1 moved metals, an O or the H by 1 to 3 Å to make room for one, and how fast such a form arises is unknown. The learned potential followed up only the first round of those starts, and only where that gave a new or lower form. A formation energy has the Fermi level at the conduction edge, counts O from ½O₂ and H from ½H₂ at rest, and has Kumagai and Oba's correction for a charge's images. A level (q/q′) is the Fermi level at which those charges tie. Levels are counted from the same method's conduction edge in the perfect cell, with its atoms at rest, so a negative one is in the gap and a positive one in the band. That edge is at Γ, from a 2×2×2 mesh. Electrons that spread over more than a quarter of the atoms are the band's, and give no value. Atoms' shares and charges, lengths and harmonic wavenumbers are r²SCAN's. A free energy adds the ideal gas and three modes for each atom that comes or goes, and no other change in the film's vibrations or edges. To see whether the glass itself had relaxed, each full shell's form was undone, with any missing O put back in the best of up to 25 holes. A form one hop away wasn't, and may include such a gain. It's the end of one of the lowest few hops, and others may end lower. A metal counts as bonded to O and to H within 2.65 and 2.45 Å for In. A bond to O is broken or made if it passes that by 0.15 Å on both sides. Coordinates are in Å from the O, the vacant site, the H or the middle of two H.", "film's_making": "The film is modelled by 6 cubic and periodic cells of 150 atoms, with no surface and no hydrogen of their own. They're fully oxidised (In at +3), so no cation dopes them, and they have no carriers. A learned potential cooled each from a melt, at 30 K/ps from 1,900 to 700 K, at no pressure. 6 more of this film's cells were dropped for beginning to crystallise. r²SCAN relaxed the cells to zero pressure, though a cube keeps a shear stress, mostly of 1 to 2 GPa, and aged them: it put a vacancy (neutral, and +2) or a proton at each O, or a hydride beside each metal atom, relaxed, undid that and relaxed again, and kept forms that were over 0.04 eV lower with no O–O or metal–metal bond. A wider search can still find lower ones. A sputtered or ALD film isn't made so, and its structure may differ.", "known_errors": "A random sample of defects was repeated, across some tens of amorphous oxides of In or Sn with various other cations. At the same structures, 34 r²SCAN levels differed in VASP by 0.03 eV, and 70 formation energies by 0.05 (root mean squares; 2 and 4% of the gap). From each method's conduction edge, 136 levels lay on average 0.53 eV higher in r²SCAN than in the RPA with G₀W₀'s edge, and 0.38 higher in HSE06 (20 and 14% of G₀W₀'s gap). DD-PBE0's and HISS's differed from the RPA's by 2 and 4% of it (root mean squares), though their gaps are 19 and 23% wider. None of those was a one-electron level, or that of a hydroxyl's own search. The following tests are of the same methods in amorphous In–Ga–Zn oxides, and not in this film. At 34 sites r²SCAN's search was repeated with twice the effort and another seed. Of their 60 forms, 49 kept their energy within 0.05 eV. Seven came out lower, by up to 0.4 eV (about 30% of r²SCAN's gap), and four higher, by up to 0.75. Forms in five compositions were relaxed again in cells eight times as large, in r²SCAN at the lower cutoff and with no new search. Some bare vacancies then gave their electrons to the band, and fell by 0.4 to 1.5 eV (30% of r²SCAN's gap or more), so the small cell can hold forms that a film wouldn't. They were all three neutral ones whose filled level lay within 0.3 eV of the conduction edge, three of 13 from there to 0.7, and seven of nine at +1 within 0.6, but none of 13 deeper forms. With electrons kept at the defect, 39 levels moved by 0.05 eV (root mean square; 4% of that gap), and 81 formation energies by 0.06, but 20 others, in which more than five atoms move over 0.5 Å, by 0.18 (15%). Those tests were made before starts that rearrange the film were added at −1. With about twice the starts, that form's energy then stayed within 0.05 eV at 11 of 16 sites, fell at two, by up to 0.7 eV (about half of r²SCAN's gap), and rose at three, by up to 0.5. In cells eight times as large, 20 forms with two electrons trapped beside one H were relaxed again too. Five of the nine whose filled level lay over r²SCAN's conduction edge or within 0.3 eV of it gave them to the band, but none of 11 deeper ones. With their electrons kept, their levels moved by 0.05 eV (root mean square; 3% of r²SCAN's gap).", "lab_check": "Nothing that this method gives for defects in this film has been checked against measurements. Against six measured amorphous oxides with Sn or Mg, HSE06's gaps were on average 31% too narrow, and HISS's and DD-PBE0's 12 and 15% off (root mean squares). What follows is of the same method in oxides of In, Ga and Zn alone. We found no measured thermodynamic level or formation energy of this defect in an amorphous film, so those and their trends with composition are unchecked. In crystalline ZnO, r²SCAN makes H on an O site a shallow donor, as is observed. Five of hydrogen's harmonic wavenumbers in crystalline ZnO and In₂O₃ were 5.3% from measured ones in r²SCAN (root mean square, with the stretches' anharmonicity taken out), which just misses our bar of 5%. This defect's two were 8% low and 5% high. HSE06's gap of amorphous InGaZnO₄ is 21% under measured ones, and DD-PBE0's and HISS's are 8 to 9% over.", "cell": {"atoms": "In60 O90", "side_Å": 12.58, "film's_density_g/cm³": 7.01}, "site": "cell 4, site 82 (In4), an O that was chosen at random, apart from its cell's others, but its defect then led to a lower form of the cell, in which it needn't be a typical one", "that_O_in_the_perfect_film": {"its_metals_(and_how_many_O_each_has)": "In at 2.15 Å (6 O), In at 2.18 Å (6 O), In at 2.20 Å (6 O), In at 2.23 Å (6 O)", "Bader_charge_e": -1.28, "electron's_potential_energy_over_the_mean_at_O_eV": -0.02, "atoms_within_3.5_Å_xyz": "O 0.00 0.00 0.00; In -0.64 1.98 -0.52; In -0.30 0.27 2.15; In 1.88 -1.12 -0.23; In -1.25 -1.25 -1.36; O 0.16 -2.58 -0.37; O 0.95 -1.39 2.01; O -1.10 0.89 -2.22; O 1.42 2.52 -0.38; O -0.49 2.33 1.70; O -2.56 -0.19 1.93; O 3.22 0.39 -1.18; O -2.77 2.10 -0.41"}, "cell's_gap_eV": {"r²SCAN": 1.01, "HSE06": 1.96, "DD-PBE0": 2.53, "HISS": 2.89, "HSE06, relaxed": 2.01}, "calculated_static_permittivity_in_the_correction": 16.6, "charges": [{"charge": "+1", "starting_structures": "30", "hydrogen_is": "H on metal", "hydrogen": [{"nearest_O_Å": 2.463, "its_metals": "In at 1.95 Å (5 O), In at 1.99 Å (5 O)", "Bader_charge_e": -0.49}], "from_the_chosen_site_Å": 0.47, "film's_change": {"furthest_move": "O by 0.27 Å"}, "atoms_within_3.5_Å_xyz": "H 0.00 0.00 0.00; In 0.10 0.20 1.94; In -0.40 1.79 -0.75; O 1.31 -1.47 1.48; O -0.70 0.52 -2.37; In -1.07 -1.57 -1.81; O -0.22 2.23 1.43; O 0.46 -2.58 -0.78; In 2.33 -1.43 -0.61; O -2.30 -0.34 1.64; O 1.67 2.28 -0.66; O -2.51 1.90 -0.73", "H's_wavenumbers_cm⁻¹": [1304, 1026, 510], "formation_energy_eV": {"r²SCAN": 2.47, "HSE06": 2.33, "DD-PBE0": 2.59, "HISS": 2.91, "HSE06, relaxed": 2.33}, "of_which_the_images'_correction_in_r²SCAN_eV": 0.09, "a_lower_form_one_hop_away": {"hop": "H moves among the metals", "barrier_in_r²SCAN_eV": 1.44, "formation_energy_eV": {"r²SCAN": 1.96, "HSE06": 1.88, "DD-PBE0": 2.14, "HISS": 2.49, "HSE06, relaxed": 1.91}}, "to_add_for_a_free_energy_eV": {"for its H, against 0.05 bar of H₂": {"100 °C": 0.29, "250 °C": 0.41}, "note": "Those two gases can't be in equilibrium together. In H₂, water sets a far lower potential for O, which wasn't calculated."}}, {"charge": "0", "starting_structures": "3, of which 2 gave electrons to the conduction band", "hydrogen_is": "H on metal", "hydrogen": [{"nearest_O_Å": 2.449, "its_metals": "In at 1.96 Å (4 O), In at 2.06 Å (5 O), In at 2.30 Å (5 O)", "Bader_charge_e": -0.51}], "trapped_electrons": {"of_the_highest_filled_level": "In with 4 O has 21% (and gains 0.44 e), In with 4 O has 14% (and gains 0.24 e)", "closest_of_those_metals": "In–In at 2.89 Å, against 3.16 in the perfect film"}, "from_the_chosen_site_Å": 0.68, "film's_change": {"furthest_move": "O by 2.59 Å", "move_over_0.5_Å": "8 O and 2 In", "bonds_broken": "7 In–O", "bonds_made": "7 In–O"}, "trapped_electrons'_Kohn–Sham_level_eV": {"r²SCAN": -0.29, "HSE06": -0.85, "DD-PBE0": -1.42, "HISS": -1.5, "HSE06, relaxed": -0.8}, "formation_energy_eV": {"r²SCAN": 4.42, "HSE06": 4.27, "DD-PBE0": 4.26, "HISS": 4.73, "HSE06, relaxed": 4.26}}, {"charge": "−1", "starting_structures": "70, of which 51 gave electrons to the conduction band and 1 trapped their charge elsewhere in the film", "hydrogen_is": "H on metal", "hydrogen": [{"nearest_O_Å": 2.477, "its_metals": "In at 1.92 Å (4 O), In at 2.07 Å (5 O), In at 2.32 Å (5 O)", "Bader_charge_e": -0.5}], "trapped_electrons": {"of_the_highest_filled_level": "In with 3 O has 19% (and gains 0.67 e), In with 4 O has 14% (and gains 0.44 e)", "closest_of_those_metals": "In–In at 2.70 Å, against 3.16 in the perfect film"}, "from_the_chosen_site_Å": 0.74, "film's_change": {"furthest_move": "O by 2.51 Å", "move_over_0.5_Å": "9 O and 2 In", "bonds_broken": "8 In–O", "bonds_made": "9 In–O"}, "atoms_within_3.5_Å_xyz": "H 0.00 0.00 0.00; In 0.15 0.23 1.90; In 0.12 1.91 -0.77; In -0.65 -1.44 -1.71; O -0.34 0.68 -2.36; O 1.68 -1.17 1.50; O 0.20 2.28 1.41; O 0.77 -2.51 -0.58; O -1.98 -0.24 1.85; In 2.53 -1.14 -0.51; O -2.03 1.98 -0.60; O -2.63 -0.77 -1.40; O 2.28 2.00 -0.59; In -3.37 0.41 0.25", "H's_wavenumbers_cm⁻¹": [1319, 977, 653], "trapped_electrons'_Kohn–Sham_level_eV": {"r²SCAN": -0.4, "HSE06": -0.99, "DD-PBE0": -1.56, "HISS": -1.61, "HSE06, relaxed": -1.05}, "formation_energy_eV": {"r²SCAN": 4.38, "HSE06": 4.02, "DD-PBE0": 3.75, "HISS": 4.04, "HSE06, relaxed": 3.99}, "of_which_the_images'_correction_in_r²SCAN_eV": 0.02, "to_add_for_a_free_energy_eV": {"note": "Those two gases can't be in equilibrium together. In H₂, water sets a far lower potential for O, which wasn't calculated."}}], "level_(+1/−1)_from_the_conduction_edge_eV": {"r²SCAN": 0.95, "HSE06": 0.85, "DD-PBE0": 0.58, "HISS": 0.56, "HSE06, relaxed": 0.83}, "that_level_with_the_lower_forms_one_hop_away_eV": {"r²SCAN": 1.21, "HSE06": 1.07, "DD-PBE0": 0.81, "HISS": 0.78, "HSE06, relaxed": 1.04}, "stable_charge_at_the_conduction_edge,_before_any_hop": {"r²SCAN": "+1", "HSE06": "+1", "DD-PBE0": "+1", "HISS": "+1", "HSE06, relaxed": "+1"}, "those_methods_agree_on_it": true, "formation_energy_of_this_site's_vacancy_with_no_H,_before_any_settling_elsewhere,_by_charge_eV": {"+2": {"r²SCAN": 1.82, "HSE06": 1.8, "DD-PBE0": 2.32, "HISS": 2.87, "HSE06, relaxed": 1.84}, "0": {"r²SCAN": 3.41, "HSE06": 3.18, "DD-PBE0": 3.17, "HISS": 3.69, "HSE06, relaxed": 3.18}}, "energy_of_filling_it_from_H₂,_for_each_H,_with_electrons_at_the_conduction_edge_eV": {"from charge 0 to +1": {"r²SCAN": -0.94, "HSE06": -0.85, "DD-PBE0": -0.58, "HISS": -0.78, "HSE06, relaxed": -0.84}, "from charge +2 to +1": {"r²SCAN": 0.66, "HSE06": 0.53, "DD-PBE0": 0.27, "HISS": 0.05, "HSE06, relaxed": 0.49}}, "notes": ["Adding this defect and undoing it lowered the cell by 1.82 eV in r²SCAN, so the search began again from the lower cell, in which the chosen O may have moved, and all values are counted from that.", "At charge 0, in r²SCAN, the highest filled level lies over the conduction edge or within 0.6 eV of it, so in a larger cell the band may take its electrons.", "At charge −1, the film doesn't go back once the defect is undone, but in r²SCAN stays 0.54 eV over where it began."], "note_on_the_runs": "A run of rough relaxations has up to four, with the time of all and the steps of the longest.", "run_times": ["rough r²SCAN relaxations of a search, in our DFT code, 120 runs (150 atoms): 45 to 1,435 s each on 4 vCPUs (AMD EPYC, Intel Xeon).", "relaxations with a learned potential, and not DFT, 5 runs (150 atoms): 4 to 7 s each on one shared H100.", "r²SCAN relaxation and single point, in our DFT code, 7 runs (150 atoms): 111 to 445 s each on 8 vCPUs (AMD EPYC, Intel Xeon).", "single points in HSE06, DD-PBE0, HISS, with the search for lower states, in our DFT code, 4 runs (150 atoms): 42 to 117 s each on one H100.", "HSE06 relaxation and single point, in our DFT code, 4 runs (150 atoms): 21 to 58 s each on one H100.", "r²SCAN force constants by finite differences, in our DFT code, 3 runs (150 atoms): 150 to 195 s each on 8 vCPUs (AMD EPYC).", "the molecule O₂ in each method, in our DFT code (2 atoms): 202 s on 8 vCPUs (AMD EPYC).", "the molecule H₂ in each method, in our DFT code (2 atoms): 105 s on 8 vCPUs (AMD EPYC).", "single points in r²SCAN, HSE06, DD-PBE0, HISS, with the search for lower states, in our DFT code (150 atoms): 99 s on one H100.", "single points in HSE06, with the search for lower states, in our DFT code (150 atoms): 40 s on one H100."]}